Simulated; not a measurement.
{"formula": "Sc6C2Se3S", "space_group": "C2/m", "property": "electric field gradients and quadrupole couplings", "method": {"name": "r²SCAN", "program": "dft", "known_error": "In our tests on 74 crystals, 83 quadrupole couplings of various elements lay typically 10% from the measured ones, and within 25% four times in five, though small ones can be far off."}, "notes": ["The gradients are for atoms at rest. Vzz is the tensor's principal value of largest size. A coupling is the size of eQVzz/h, for the isotope's tabulated quadrupole moment Q (Stone, IAEA, INDC(NDS)-0833, 2021). A site's number counts its element's sites in the structure's order."], "caution": "Some of these results are doubtful; see the notes after them.", "values": {"sites": {"Sc1": {"Vzz_1e21_V_per_m2": 1.86, "asymmetry": 0.65, "Vzz_axis": "towards a neighbouring S", "isotope": "45Sc", "quadrupole_coupling_size_MHz": 9.9, "highest_NQR_line_MHz": 2.03}, "Sc2": {"Vzz_1e21_V_per_m2": 1.86, "asymmetry": 0.77, "Vzz_axis": "towards a neighbouring S", "isotope": "45Sc", "quadrupole_coupling_size_MHz": 9.88, "highest_NQR_line_MHz": 1.98}, "C": {"Vzz_1e21_V_per_m2": -0.06, "asymmetry": 0.86}, "Se1": {"Vzz_1e21_V_per_m2": -5.09, "asymmetry": 0.99}, "Se2": {"Vzz_1e21_V_per_m2": 4.81, "asymmetry": 0.44}, "S": {"Vzz_1e21_V_per_m2": -0.7, "asymmetry": 0.09, "isotope": "33S", "quadrupole_coupling_size_MHz": 1.17, "highest_NQR_line_MHz": 0.588}}}, "structure": {"cell": {"a": 6.228, "b": 10.785, "c": 6.495, "beta": 108.71}, "sites": [["Sc", "4i", 0.2067, 0, 0.2034], ["Sc", "8j", 0.2498, 0.3191, 0.2065], ["C", "4g", 0, 0.1672, 0], ["Se", "2c", 0, 0, 0.5], ["Se", "4h", 0, 0.3397, 0.5], ["S", "2b", 0, 0.5, 0]], "relaxed_in": "r²SCAN", "starting_structure": "a calculated one from the Alexandria database"}, "ground_state": {"method": "r²SCAN", "program": "dft", "energy_above_hull_meV_per_atom": 0, "magnetic_order": "none"}, "notes_on_the_results": {"notes": ["At C, Se1, Se2 and S, a coarser mesh of k-points may change the gradient by up to a quarter, or by 0.04 × 10²¹ V/m² where it is small.", "Where the asymmetry is near 1, Vzz's sign and axis say little."]}, "run_times": {"this_property": ["r²SCAN single point with electric field gradients, 2 runs (12 atoms): 14 s (8×8×8 k-mesh) and 18 s (864 k-points) on 16 vCPUs (AMD EPYC)."]}}